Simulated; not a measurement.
{"formula": "SbAsSe3", "space_group": "Pnma", "property": "vacancy", "of": {"defect": "Se vacancy", "site": ["Se", "4c", 0.1656, 0.25, 0.9725], "charge": 0}, "method": {"name": "r²SCAN+rVV10 supercell, relaxed in a fixed cell", "program": "dft", "known_error": "In 25 pure metals the vacancy's energy was 0.3 eV from the measured one on average and up to 1.1 eV off, and five vacancies other than O's in compounds with a gap were 0.2 to 1.1 eV too low; no alloy or metallic compound was checked, and of magnetic compounds only two oxides, whose O vacancies were 0.3 and 0.9 eV too high."}, "notes": ["It is in a supercell of 60 atoms that repeats every 10.4 Å.", "In the compound the chemical potential of Se is at most its element's, and wherever it is lower, the vacancy costs less by as much.", "Only the neutral defect was calculated, though in a crystal with a gap a charged one may cost less.", "An element's sites are numbered in the order in which the structure lists them.", "The values leave out spin–orbit coupling.", "The remaining notes are on the crystal's structure and ground state.", "Without spin–orbit coupling, a narrow gap in r²SCAN+rVV10 of a compound of Sb, Te, Hg or Tl can be too wide as well as too narrow."], "values": {"formation_energy_with_its_atom_put_in_its_element_eV": 1.38, "the_same_with_no_atom_moved_eV": 1.9, "element_as": "trigonal Se (space group P3_121)", "change_of_net_moment_muB": 0.0}, "structure": {"cell": {"a": 9.62, "b": 3.872, "c": 13.866}, "sites": [["Sb", "4c", 0.0293, 0.25, 0.1361], ["As", "4c", 0.1468, 0.25, 0.555], ["Se", "4c", 0.1656, 0.25, 0.9725], ["Se", "4c", 0.2991, 0.25, 0.7099], ["Se", "4c", 0.5023, 0.25, 0.1199]], "relaxed_in": "r²SCAN+rVV10", "starting_structure": "a calculated one from the Alexandria database"}, "ground_state": {"method": "r²SCAN+rVV10", "program": "dft", "energy_above_hull_meV_per_atom": 14, "magnetic_order": "none"}, "notes_on_the_results": {"notes": ["Of the sites that DFT relaxed, the cheapest is Se1.", "Relaxing moves the nearest atoms: 3 Sb by between 0.18 Å inwards and 0.11 Å outwards; 2 As by between 0.53 Å inwards and 0.16 Å outwards. The distances that shorten by 0.4 Å or more, to under 3.6 Å, are 1 As–Sb from 3.84 to 2.86 Å and 1 As–As from 3.87 to 3.45 Å.", "The crystal's gap in r²SCAN+rVV10 is 0.66 eV, and the vacancy leaves no level deep in it, and no free electrons or holes. Its filled levels lie in the valence band or near it, so any electrons that it frees lie that low, which doesn't rule out a deep donor.", "A learned potential (PET-OMat) gave DFT its first guesses. It also pushed the atoms around this vacancy to look for other minima, and the lowest that it reached in that way led DFT to the same energy as another starting structure. From the undistorted crystal, DFT reached the same energy. Also relaxed: Se2 from a pushed guess, 0.08 eV higher (its largest move is As's 0.74 Å and its shortest new contact is As–Se at 2.47 Å); Se2 from its first guess, 0.14 eV higher (its largest move is Sb's 0.37 Å and its shortest new contact is Sb–Sb at 3.19 Å); Se3, 0.21 eV higher (its largest move is As's 0.36 Å and its highest filled level lies about 0.5 eV above the valence band)."]}, "run_times": {"this_property": ["The learned potential PET-OMat, relaxations of a supercell with a vacancy (59 atoms, 3 defect positions): 56 s on 16 vCPUs (AMD EPYC).", "r²SCAN+rVV10 relaxation in a fixed cell, 9 runs (8 k-points): from 79 s (59 atoms, 7 steps) to 2.9 min (59 atoms, 16 steps) on 16 vCPUs (AMD EPYC), summing to 16 min.", "r²SCAN+rVV10 single point, 23 runs: from 34 s (59 atoms, 8 k-points) to 1.9 min (59 atoms, 36 k-points) on 16 vCPUs, summing to 27 min.", "r²SCAN+rVV10 single point, 2 runs (20 atoms): 19 s (24 k-points) and 79 s (108 k-points) on 4 vCPUs (Intel Xeon).", "Together these used 12 vCPU-hours.", "Its runs, timed or not, include those on the perfect crystal, but not any shared ones behind its element's energy."]}}